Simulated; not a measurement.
{"series": "W(OH)* → W* + OH*, on the clean faces of conductors", "what_changes": "the face", "about": "These values are gathered from the members' own records, and the series may have further members that aren't given here. A pair of members is compared in the methods that have both. The methods disagree on it if two put it in opposite orders, each by more than any stated margin, and it's otherwise too close to tell if one is within that margin. Signs are counted likewise. A percentage is null where the mean size is within the margin. Agreement between methods doesn't show that they're right.", "quantities": [{"quantity": "the reaction's energy, in eV", "methods_and_checks": ["Plane-wave PAW DFT. rev-vdW-DF2 made the structures and vibrations, from starts that learned potentials proposed, and r²SCAN+rVV10, optB88-vdW and RPBE are single points on those structures. optB88-vdW is close kin to rev-vdW-DF2, so their agreement shows little, and RPBE has no dispersion, so it binds large fragments too weakly. A star marks what is adsorbed. Each fragment is alone in its cell on a clean face, where a film that grows is crowded and rough. Energies are electronic, with no zero-point energy unless they say so. Against 9 binding energies of H, O and small molecules on Ru, Rh and Ir, derived from measurements, the mean absolute error was 0.33 eV (29% of the mean size) in rev-vdW-DF2, 0.49 (43%) in r²SCAN+rVV10, 0.33 (29%) in optB88-vdW and 0.29 (25%) in RPBE. In rev-vdW-DF2, all of them were too strong. RPBE's error is mostly that of NH₃ and two alkanes, which it binds too weakly or not at all. In rev-vdW-DF2, 7 differences between them of over 0.2 eV (0.61 on average) were 25% off, and 100% had the right sign. So rev-vdW-DF2 missed our pass mark (0.2 eV and 25%, with differences under 50% off and 85% right in sign). Trends between faces are barely tested. No measured case had a halogen, a precursor or a large ligand, or was on Mo or a compound. In all 26 whole reactions that were checked against tabulated enthalpies (of metal halides, carbonyls and RuO₄), all four methods put the way from the gaseous precursor to the film too far uphill, by a mean 1.6 to 1.9 eV a molecule (47% to 57% of the mean size). Their spread doesn't show this error, and how it's shared among the steps is unknown."], "members": [{"member": "W(110)", "rev-vdW-DF2": 0.12, "r²SCAN+rVV10": 0.1, "optB88-vdW": 0.15, "RPBE": 0.48}, {"member": "tetragonal WSi₂(112)", "rev-vdW-DF2": 0.59, "r²SCAN+rVV10": 0.62, "optB88-vdW": 0.57, "RPBE": 0.64}], "agreement": {"margin": 0.05, "all methods but RPBE": {"on_each_member's_sign": {"agree": 2, "disagree": 0}, "on_each_pair's_order": {"agree": 1, "disagree": 0}}, "all methods": {"on_each_member's_sign": {"agree": 2, "disagree": 0}, "on_each_pair's_order": {"agree": 1, "disagree": 0}}, "r²SCAN+rVV10 against rev-vdW-DF2": {"on_each_member's_sign": {"agree": 2, "disagree": 0}, "on_each_pair's_order": {"agree": 1, "disagree": 0}, "mean_difference": 0.005, "mean_absolute_difference_as_percent_of_the_mean_size": 7.0, "mean_absolute_difference_in_changes_between_members_as_percent_of_their_mean_size": 10.6}, "optB88-vdW against rev-vdW-DF2": {"on_each_member's_sign": {"agree": 2, "disagree": 0}, "on_each_pair's_order": {"agree": 1, "disagree": 0}, "mean_difference": 0.005, "mean_absolute_difference_as_percent_of_the_mean_size": 7.0, "mean_absolute_difference_in_changes_between_members_as_percent_of_their_mean_size": 10.6}, "RPBE against rev-vdW-DF2": {"on_each_member's_sign": {"agree": 2, "disagree": 0}, "on_each_pair's_order": {"agree": 1, "disagree": 0}, "mean_difference": 0.205, "mean_absolute_difference_as_percent_of_the_mean_size": 57.7, "mean_absolute_difference_in_changes_between_members_as_percent_of_their_mean_size": 66.0}}}, {"quantity": "the barrier, as the rise from the reactants to the highest of them, the top and the products, in eV", "methods_and_checks": ["Plane-wave PAW DFT. rev-vdW-DF2 made the structures and vibrations, from starts that learned potentials proposed, and r²SCAN+rVV10, optB88-vdW and RPBE are single points on those structures. optB88-vdW is close kin to rev-vdW-DF2, so their agreement shows little, and RPBE has no dispersion, so it binds large fragments too weakly. A star marks what is adsorbed. Each fragment is alone in its cell on a clean face, where a film that grows is crowded and rough. Energies are electronic, with no zero-point energy unless they say so. Against 15 barriers of small molecules on Ru, Rh, Ir and NiAl, derived from measurements (three are those of functionals that match molecular beams, one of them RPBE), the mean absolute error was 0.41 eV (46% of the mean size) in rev-vdW-DF2, 0.50 (55%) in r²SCAN+rVV10, 0.35 (39%) in optB88-vdW and 0.16 (18%) in RPBE. On average rev-vdW-DF2 put the 7 from the gas 0.56 eV (77%) too low, the 5 splittings on the surface 0.29 eV (31%) too low and the 3 recombinations 0.28 eV (22%) too high. In rev-vdW-DF2, 29 differences between them of over 0.2 eV (0.87 on average) were 58% off, and 86% had the right sign. So rev-vdW-DF2 missed our pass mark (0.2 eV and 25%, with differences under 50% off and 85% right in sign). RPBE met it. Trends between faces are barely tested. No measured case had a halogen, a precursor or a large ligand, or was on Mo or a silicide. In all 26 whole reactions that were checked against tabulated enthalpies (of metal halides, carbonyls and RuO₄), all four methods put the way from the gaseous precursor to the film too far uphill, by a mean 1.6 to 1.9 eV a molecule (47% to 57% of the mean size). Their spread doesn't show this error, and how it's shared among the steps is unknown."], "members": [{"member": "W(110)", "rev-vdW-DF2": 0.86, "r²SCAN+rVV10": 0.98, "optB88-vdW": 0.85, "RPBE": 1.07}, {"member": "tetragonal WSi₂(112)", "rev-vdW-DF2": 1.78, "r²SCAN+rVV10": 2.01, "optB88-vdW": 1.73, "RPBE": 1.95}], "agreement": {"margin": 0.05, "all methods but RPBE": {"on_each_member's_sign": {"agree": 2, "disagree": 0}, "on_each_pair's_order": {"agree": 1, "disagree": 0}}, "all methods": {"on_each_member's_sign": {"agree": 2, "disagree": 0}, "on_each_pair's_order": {"agree": 1, "disagree": 0}}, "r²SCAN+rVV10 against rev-vdW-DF2": {"on_each_member's_sign": {"agree": 2, "disagree": 0}, "on_each_pair's_order": {"agree": 1, "disagree": 0}, "mean_difference": 0.175, "mean_absolute_difference_as_percent_of_the_mean_size": 13.3, "mean_absolute_difference_in_changes_between_members_as_percent_of_their_mean_size": 12.0}, "optB88-vdW against rev-vdW-DF2": {"on_each_member's_sign": {"agree": 2, "disagree": 0}, "on_each_pair's_order": {"agree": 1, "disagree": 0}, "mean_difference": -0.03, "mean_absolute_difference_as_percent_of_the_mean_size": 2.3, "mean_absolute_difference_in_changes_between_members_as_percent_of_their_mean_size": 4.3}, "RPBE against rev-vdW-DF2": {"on_each_member's_sign": {"agree": 2, "disagree": 0}, "on_each_pair's_order": {"agree": 1, "disagree": 0}, "mean_difference": 0.19, "mean_absolute_difference_as_percent_of_the_mean_size": 14.4, "mean_absolute_difference_in_changes_between_members_as_percent_of_their_mean_size": 4.3}}}]}